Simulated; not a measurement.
{"formula": "Al7BN8", "space_group": "Cm", "property": "a calculation that gave no result", "of": {"calculation": "a search for hops in a learned potential", "settings": {"ion": "Al", "by": "interstitial"}}, "method": {"name": "a search for hops in a learned potential, for the crystal as relaxed in r²SCAN", "program": "UPET 0.3.1, and the DFT code"}, "notes": ["The remaining notes are on the crystal's structure and ground state.", "The gap in r²SCAN is typically 20 to 30% too narrow, by our tests."], "caution": "Some of these results are doubtful; see the notes after them.", "structure": {"cell": {"a": 9.765, "b": 6.091, "c": 7.182, "beta": 132.7}, "sites": [["Al", "2a", 0, 0, 0], ["Al", "2a", 0.0951, 0, 0.6771], ["Al", "2a", 0.5158, 0, 0.004], ["Al", "4b", 0.2637, 0.2519, 0.5113], ["Al", "4b", 0.3422, 0.2446, 0.1726], ["B", "2a", 0.5887, 0, 0.6741], ["N", "2a", 0.3235, 0, 0.0039], ["N", "2a", 0.4203, 0, 0.6709], ["N", "2a", 0.7938, 0, 0.9766], ["N", "2a", 0.9055, 0, 0.6749], ["N", "4b", 0.0727, 0.2707, 0.5221], ["N", "4b", 0.1504, 0.2458, 0.1743]], "relaxed_in": "r²SCAN", "starting_structure": "an ordered model of a disordered alloy, made by putting other elements into a structure from the Materials Project or the Crystallography Open Database and relaxing it with the learned potential PET-OMat"}, "ground_state": {"method": "r²SCAN", "program": "dft", "energy_above_hull_meV_per_atom": 136, "magnetic_order": "none"}, "notes_on_the_results": {"notes": ["No barrier is given for interstitial Al, since the search in the learned potential failed to reach the saddle of a hop that may decide the barrier, and a second search, in PET-OMat, gave no sound path either. So DFT had no sound path to calculate. The search ran in the learned potential PET-MAD, in a supercell of 64 atoms that repeats every 9.4 Å, with the crystal's lattice held. The interstitial and its saddles were then relaxed again in a cell of 320 atoms (14.4 Å), whose energies are given. The potential has no notion of charge. The interstitial can rest in several forms. The lowest turned up only along one of the paths, and is at (0.16, 0.50, 0.67), with 4 N at 1.91 to 2.23 Å and 1 B at 1.97 Å (1 atom of B has moved 1.2 Å). Form A, which is 0.21 eV lower, is at (0.11, 0.50, 0.53), with 3 N at 1.89 to 2.02 Å and 1 B at 1.94 Å. Form B, which is 1.29 eV lower, is a pair of Al atoms 2.60 Å apart that share one Al4 site. Form C, which is 1.72 eV lower, is at (0.21, 0.38, 0.73), with 3 N at 1.86 to 2.06 Å and 1 B at 1.93 Å. Those heights are against the first, which is the lowest in the cell of 64 atoms, but not in a larger one. Energies are counted from the interstitial's lowest form. The interstitial's lowest hops are one from form C to form C, of 1.46 Å along b, with its saddle at 0.25 eV (1.63 in the smaller cell); one from form B to form B, in which the interstitial only turns in place, 2 atoms moving by 1.10 and 1.10 Å, at 0.74 eV (1.75 in the smaller cell); one from form C to form A, of 1.26 Å, at 1.62 eV in the smaller cell; one from form B to form A, in which 2 atoms move together, by 1.10 and 0.87 Å, at 1.94 eV in the smaller cell; one from form C to form B, in which 3 atoms move together, by 3.65, 2.64 and 1.71 Å, at 2.28 eV (2.88 in the smaller cell). A saddle that is given only for the smaller cell couldn't be followed into the larger. Of 80 candidate hops, 13 were followed to a saddle, and 2 of those proved to be several hops in a row. As the potential relaxes them, without DFT, the hops that it followed to a saddle cross the crystal in the bc plane at 2.28 eV, which is at best an upper limit. That figure doesn't count as a value. Halfway along, and roughly relaxed by the potential in the smaller cell, one hop whose saddle wasn't reached lies at 2.93 eV. The search broke down there, so that is no result. Its band had its highest image at 33.26 eV when given up, which is no result either. The search was then repeated with PET-OMat as the potential. As the potential relaxes them, without DFT, the hops that it followed to a saddle cross the crystal in the (2 0 −1) plane at 1.68 eV, which fails a check and may be far off. That figure doesn't count as a value. Halfway along, and roughly relaxed by the potential in the smaller cell, one hop whose saddle wasn't reached lies at 3.95 eV. The search broke down there, so that is no result. Its band had its highest image at 71.89 eV when given up, which is no result either. Every barrier, place, length and energy here, but the perfect crystal's, comes from structures that the learned potential relaxed and DFT didn't. Fixed settings of the search for hops, unless a run says otherwise: BFGS relaxes the defect's forms to 0.015 eV/Å or for 150 steps, whichever comes first. A band starts with 5 to 9 images between its ends, and has springs of 1 eV/Å² and the improved tangent. FIRE moves it to 0.3 eV/Å or for 25 steps, and then, with its top image climbing and looser limits for the others, to 0.04 eV/Å or for 80 steps. A band that passes a resting place is split there. A top image that hasn't settled is then moved on its own, by BFGS. A hop is given up if its ends relax to other places, if over 0.12 eV/Å is left on its top image, or if an atom jumps over 2.2 Å between images. In a larger cell BFGS relaxes each form and saddle to 0.01 eV/Å or for 110 steps, with a saddle kept from moving along its band. Any band still running 120 minutes into the search is stopped, and so is any relaxation at 180 minutes. Within one search, any second potential only recalculates the energies, with no atom moved, and its figures aren't given here.", "In hindsight, the atoms don't move in step in the hop whose moves are 3.65, 2.64 and 1.71 Å, though they're said to move together. At the top of its path, at least one of them has under a third of the fastest one's pace, for the length of its move."]}, "run_times": {"this_calculation": ["The learned potential PET-MAD, relaxations and nudged elastic bands for an interstitial's hops (65 atoms, at least 13 paths, minima and saddles relaxed again with 321 atoms): 2.1 h on 16 vCPUs (Intel Xeon).", "The learned potential PET-OMat, relaxations and nudged elastic bands for an interstitial's hops (65 atoms, at least 4 paths, minima and saddles relaxed again with 321 atoms): 2.0 h on 16 vCPUs (AMD EPYC).", "Together these used 66 vCPU-hours."]}}